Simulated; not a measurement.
{"material": "amorphous SiO₂/largely crystalline HfO₂ with an oxide layer of 50% Lu and 50% Ti", "family": "dipole layers between amorphous silica and largely crystalline hafnia", "design": {"dopant": "Lu", "codopant": "Ti", "share": 50}, "added_cations_1e14_per_cm2": {"Lu": 3.63, "Ti": 3.63}, "method": "Learned potentials made this structure. NEP89 quenched the two films, and PET-MAD relaxed them, and then, with every mass set to 25 u, melted the middle of the stack at 5000 K, held it at 3200 K for 4.5 ps, cooled it to 1400 K in 9 ps and then to 100 K, and relaxed it. r²SCAN at 500 eV (PAW, Γ point, dipole correction) then relaxed it for up to 12 steps, towards 0.12 eV/Å. Atoms tagged 0 stayed where the potentials put them, and those tagged 2 moved as one body. The undoped stacks' and crystalline oxides' values were calculated beforehand in the DFT code, with the same PAW files. A threshold shift is the vacuum step of a blank, which is the same stack with a layer of HfO₂, less this stack's.", "check_against_measurements": "This method missed its check: for six elements, differences between mean shifts were 0.32 V off, where 0.25 was allowed and predicting no change gives 0.44. That supports a large change's direction, and not its size. The other quantities are unchecked. No measured shift was compared for Lu. Measured with Ti alone, in other stacks: about +0.25 V for 1 nm of its oxide (Maeng et al., Applied Physics Letters 96, 082905, 2010).", "limits": "There is no silicon channel, gate metal or fixed charge, and the layer was put at the interface by hand. The potentials have no explicit long-range electrostatics. PET-MAD's energies favour large dipoles more than r²SCAN's do, so it probably exaggerates differences between layers. The slab's free faces can set its gap. The melt's height is fixed by an assumed volume for each oxide, which the added thickness mostly repeats.", "note": "This is one small glass. Its step scatters from glass to glass by 0.6 to 1.2 V, depending on the layer, so only the mean of many is a prediction. A state's shares are as the DFT code divides it among the atoms, and another division would give other shares.", "zero_of_the_shifts": "The blank only adds HfO₂ to HfO₂, which should shift nothing, yet its vacuum step lies 0.26 ± 0.05 V from that of the stack with no layer, for an unknown cause. So the zero of these shifts is unsure by about that much, and those from the blank were mostly more negative than the measured ones. This layer's mean shift is negative from the blank and positive from the stack with no layer, so the calculation doesn't show which way it moves a threshold.", "threshold_shift_of_all_cells_V": {"mean": -0.128, "standard_error": 0.069, "cells": 127, "mean_from_the_stack_with_no_layer": 0.135}, "r2SCAN": {"vacuum_step_hafnia_less_silica_eV": 0.308, "slab_gap_eV": 2.945, "highest_filled_state_shares": {"Si": 0.0, "O": 0.95, "Hf": 0.04, "Lu": 0.0, "Ti": 0.0}, "lowest_empty_state_shares": {"Si": 0.01, "O": 0.22, "Hf": 0.0, "Lu": 0.0, "Ti": 0.76}, "threshold_shift_V": -0.704, "largest_force_left_eV_per_angstrom": 0.323, "dopants": {"Lu": {"effective_coordination_number": 6.26, "oxygen_bond_angstrom": 2.264, "share_of_its_oxygens_on_Si": 0.41, "share_of_its_oxygens_on_Hf": 0.67}, "Ti": {"effective_coordination_number": 4.61, "oxygen_bond_angstrom": 1.888, "share_of_its_oxygens_on_Si": 0.4, "share_of_its_oxygens_on_Hf": 0.4}}, "Si_O_Si_bridges": 40, "oxygens_on_one_Si": 16, "O_O_bonds": 0}, "structure_from_the_learned_potentials": {"cell_angstrom": [10.5, 10.5, 30.0], "elements": "Si O O Si Si Si Si O O Si Si O Si O O O O O O Si O O Si O O O O Si O Si O Si O O O O O O Si O O O Si O Si O Si Si O Si O Si Si O O Si O O O O O O O Si O Si O O O O O O O O O O Hf O O O O O O Hf Hf O Hf Hf Hf Hf O Hf O O Hf Hf Hf O O O O O O Hf Hf O O O O O O O Hf O O Hf O O O O O Hf O Hf O O O O O O O Hf O Hf O Hf Hf O O O Hf O Hf Hf O O Lu Lu Ti O O Lu O O O O O Ti Lu O Ti O O O Ti O", "tags": "1110011111001010100011011001101010001010101110000111001010011011011101011112112112111111121112112111212211211121221112212111221212211211211122111111111111111111111111", "positions_angstrom": [[9.871, 10.132, 14.113], [4.716, 4.884, 10.667], [2.41, 8.604, 10.747], [3.596, 3.694, 6.687], [5.059, 10.08, 8.507], [7.936, 4.006, 12.427], [2.106, 7.191, 11.494], [9.973, 10.041, 12.487], [8.608, 0.541, 14.535], [2.84, 6.191, 16.058], [6.963, 6.134, 8.274], [6.933, 4.547, 8.565], [9.272, 9.626, 11.073], [4.485, 0.013, 5.296], [6.91, 3.41, 13.552], [4.47, 0.942, 7.81], [2.477, 0.625, 11.455], [0.477, 1.61, 7.954], [4.698, 9.013, 7.359], [1.615, 8.083, 7.146], [5.281, 5.513, 13.362], [10.129, 5.781, 9.41], [4.222, 6.594, 6.64], [0.317, 4.453, 11.514], [7.852, 3.491, 10.9], [10.227, 4.294, 7.296], [6.672, 10.283, 8.673], [3.322, 9.825, 11.22], [6.402, 0.292, 13.078], [5.058, 1.201, 6.293], [9.274, 3.332, 13.113], [3.952, 9.093, 5.895], [10.026, 10.293, 9.798], [4.401, 7.62, 5.359], [2.312, 8.982, 5.936], [0.42, 6.954, 7.073], [3.48, 6.724, 12.244], [8.428, 6.353, 7.572], [4.379, 3.513, 9.798], [5.656, 6.439, 7.382], [0.894, 7.283, 12.487], [4.059, 3.789, 8.234], [2.844, 2.158, 12.106], [3.276, 2.696, 10.608], [7.169, 3.223, 9.471], [4.502, 2.638, 5.843], [7.608, 0.792, 7.774], [0.862, 3.185, 7.771], [8.03, 2.126, 8.646], [7.708, 7.022, 11.277], [9.831, 8.633, 14.811], [0.846, 4.987, 10.128], [9.959, 5.845, 7.812], [2.048, 3.235, 6.671], [9.017, 7.985, 11.089], [10.395, 0.1, 8.208], [7.017, 6.826, 9.791], [1.39, 3.783, 9.197], [3.802, 5.15, 6.038], [4.612, 9.876, 10.081], [6.619, 7.873, 12.248], [8.996, 0.065, 7.345], [0.773, 4.678, 14.111], [4.18, 5.263, 12.172], [0.916, 9.347, 7.946], [0.39, 3.695, 12.944], [5.719, 2.591, 9.798], [4.287, 9.53, 12.501], [6.688, 1.162, 6.458], [2.01, 6.075, 10.313], [2.917, 7.122, 7.554], [8.054, 5.674, 12.19], [3.984, 10.342, 20.719], [9.795, 8.199, 17.694], [9.322, 9.955, 19.993], [6.848, 0.329, 24.704], [7.984, 2.306, 15.171], [1.627, 7.226, 15.531], [8.778, 6.106, 23.064], [1.478, 8.718, 20.144], [5.648, 8.967, 14.789], [10.042, 4.065, 22.322], [1.508, 3.647, 20.118], [6.76, 3.247, 18.317], [1.037, 1.882, 16.251], [0.535, 6.104, 19.655], [0.631, 8.981, 16.488], [5.463, 6.481, 19.977], [0.272, 2.437, 21.218], [5.376, 5.906, 23.573], [9.195, 7.537, 20.874], [5.636, 2.426, 21.741], [9.84, 2.679, 15.654], [3.688, 9.497, 23.532], [5.936, 10.309, 19.884], [10.467, 5.999, 21.725], [7.714, 7.684, 22.357], [4.087, 2.685, 20.478], [3.624, 5.337, 19.853], [0.723, 0.13, 14.973], [6.76, 4.907, 24.547], [3.737, 10.301, 15.67], [0.48, 7.606, 22.827], [5.608, 9.948, 23.513], [2.478, 7.117, 19.44], [6.66, 8.418, 20.54], [7.522, 2.772, 22.614], [6.327, 6.188, 21.81], [7.809, 1.795, 17.198], [3.711, 7.466, 21.204], [2.1, 2.569, 22.448], [2.271, 5.959, 17.626], [2.852, 0.64, 22.276], [6.174, 7.976, 23.684], [9.712, 5.876, 16.289], [8.4, 8.28, 19.108], [6.148, 4.694, 19.47], [6.493, 0.361, 21.896], [4.734, 4.192, 22.55], [2.509, 1.414, 17.919], [3.621, 6.637, 24.075], [2.974, 4.107, 21.545], [4.368, 7.665, 18.711], [7.771, 5.793, 16.748], [8.656, 9.363, 22.975], [10.0, 0.897, 22.419], [7.051, 6.967, 18.251], [9.013, 2.493, 24.653], [4.24, 7.034, 15.704], [1.949, 5.732, 22.041], [4.568, 1.383, 23.1], [8.993, 0.831, 18.538], [9.491, 2.291, 19.695], [8.29, 1.021, 23.534], [1.069, 3.523, 17.469], [10.346, 9.417, 21.7], [8.414, 4.148, 23.748], [4.621, 10.492, 18.24], [1.49, 0.84, 20.562], [6.579, 1.757, 19.786], [2.571, 7.764, 22.831], [1.567, 9.696, 22.58], [2.566, 10.318, 19.217], [0.019, 5.068, 17.977], [7.116, 6.732, 15.077], [2.32, 8.886, 17.664], [4.631, 8.77, 16.869], [0.031, 6.601, 14.224], [4.116, 1.367, 16.749], [4.874, 2.844, 17.651], [6.887, 4.074, 16.296], [3.012, 3.649, 18.518], [5.598, 1.569, 15.332], [8.618, 4.572, 18.267], [2.953, 2.27, 15.645], [3.391, 3.96, 12.731], [0.128, 0.353, 17.455], [5.68, 7.232, 14.236], [4.628, 3.528, 14.498], [3.977, 1.653, 13.223], [6.186, 9.707, 11.772], [3.286, 4.748, 15.604], [7.346, 9.888, 18.42], [1.347, 2.406, 12.763], [4.845, 0.226, 14.165], [7.74, 10.164, 10.999]]}, "structure_after_r2SCAN": {"cell_angstrom": [10.5, 10.5, 30.0], "elements": "Si O O Si Si Si Si O O Si Si O Si O O O O O O Si O O Si O O O O Si O Si O Si O O O O O O Si O O O Si O Si O Si Si O Si O Si Si O O Si O O O O O O O Si O Si O O O O O O O O O O Hf O O O O O O Hf Hf O Hf Hf Hf Hf O Hf O O Hf Hf Hf O O O O O O Hf Hf O O O O O O O Hf O O Hf O O O O O Hf O Hf O O O O O O O Hf O Hf O Hf Hf O O O Hf O Hf Hf O O Lu Lu Ti O O Lu O O O O O Ti Lu O Ti O O O Ti O", "tags": "1110011111001010100011011001101010001010101110000111001010011011011101011112112112111111121112112111212211211121221112212111221212211211211122111111111111111111111111", "positions_angstrom": [[9.996, 10.298, 13.992], [4.77, 4.974, 10.62], [2.445, 8.702, 10.724], [3.596, 3.694, 6.687], [5.059, 10.08, 8.507], [8.039, 4.124, 12.313], [2.134, 7.252, 11.39], [10.088, 10.137, 12.381], [8.731, 0.708, 14.396], [3.159, 6.593, 15.995], [6.963, 6.134, 8.274], [6.933, 4.547, 8.565], [9.369, 9.657, 11.02], [4.485, 0.013, 5.296], [6.968, 3.556, 13.385], [4.47, 0.942, 7.81], [2.542, 0.703, 11.479], [0.477, 1.61, 7.954], [4.698, 9.013, 7.359], [1.615, 8.083, 7.146], [5.402, 5.75, 13.275], [10.125, 5.771, 9.408], [4.222, 6.594, 6.64], [0.457, 4.527, 11.513], [8.008, 3.509, 10.826], [10.227, 4.294, 7.296], [6.672, 10.283, 8.673], [3.373, 9.886, 11.259], [6.504, 0.547, 12.778], [5.058, 1.201, 6.293], [9.359, 3.496, 13.098], [3.952, 9.093, 5.895], [10.124, 10.354, 9.784], [4.401, 7.62, 5.359], [2.312, 8.982, 5.936], [0.42, 6.954, 7.073], [3.5, 6.805, 12.138], [8.428, 6.353, 7.572], [4.411, 3.58, 9.804], [5.656, 6.439, 7.382], [0.904, 7.301, 12.362], [4.059, 3.789, 8.234], [2.924, 2.234, 12.118], [3.281, 2.822, 10.63], [7.197, 3.235, 9.471], [4.502, 2.638, 5.843], [7.608, 0.792, 7.774], [0.862, 3.185, 7.771], [8.03, 2.126, 8.646], [7.785, 7.112, 11.18], [10.008, 8.807, 14.685], [0.897, 5.034, 10.09], [9.959, 5.845, 7.812], [2.048, 3.235, 6.671], [9.119, 8.027, 10.98], [10.395, 0.1, 8.208], [7.03, 6.896, 9.736], [1.39, 3.783, 9.197], [3.802, 5.15, 6.038], [4.629, 9.939, 10.076], [6.723, 7.995, 12.129], [8.996, 0.065, 7.345], [0.91, 4.78, 14.126], [4.277, 5.393, 12.137], [0.916, 9.347, 7.946], [0.497, 3.817, 12.952], [5.743, 2.637, 9.85], [4.391, 9.585, 12.492], [6.688, 1.162, 6.458], [2.033, 6.165, 10.178], [2.917, 7.122, 7.554], [8.125, 5.755, 12.035], [4.048, 10.795, 20.455], [9.848, 8.79, 17.445], [9.295, 10.404, 19.739], [6.894, 0.782, 24.419], [8.11, 2.506, 14.986], [1.944, 7.525, 15.328], [8.824, 6.559, 22.779], [1.494, 9.151, 19.972], [6.088, 9.213, 14.582], [10.088, 4.518, 22.038], [1.486, 4.152, 19.744], [6.924, 3.589, 18.077], [1.277, 2.221, 16.006], [0.574, 6.581, 19.396], [0.845, 9.305, 16.303], [5.467, 6.878, 19.731], [0.341, 2.872, 20.942], [5.422, 6.359, 23.289], [9.244, 7.976, 20.598], [5.671, 2.884, 21.474], [9.954, 2.829, 15.581], [3.735, 9.95, 23.247], [6.037, 10.744, 19.658], [10.512, 6.458, 21.468], [7.761, 8.137, 22.073], [4.149, 3.153, 20.184], [3.69, 5.776, 19.623], [0.856, 0.358, 14.796], [6.806, 5.36, 24.263], [4.101, 10.425, 15.581], [0.526, 8.06, 22.543], [5.654, 10.401, 23.229], [2.514, 7.585, 19.184], [6.728, 8.832, 20.26], [7.568, 3.225, 22.33], [6.402, 6.598, 21.522], [7.893, 2.072, 17.006], [3.782, 7.915, 20.931], [2.146, 3.022, 22.164], [2.436, 6.347, 17.482], [2.898, 1.094, 21.992], [6.22, 8.43, 23.399], [9.972, 6.153, 16.337], [8.461, 8.686, 18.826], [6.124, 5.174, 18.943], [6.54, 0.814, 21.612], [4.78, 4.646, 22.266], [2.736, 1.806, 17.674], [3.668, 7.09, 23.791], [3.023, 4.565, 21.222], [4.495, 8.054, 18.443], [8.007, 6.079, 16.558], [8.703, 9.816, 22.69], [10.047, 1.35, 22.134], [7.152, 7.489, 17.764], [9.059, 2.946, 24.368], [4.563, 7.422, 15.621], [1.995, 6.185, 21.757], [4.615, 1.836, 22.816], [9.232, 1.144, 18.174], [9.694, 2.676, 19.268], [8.336, 1.475, 23.25], [1.358, 3.891, 17.103], [10.401, 9.854, 21.425], [8.461, 4.602, 23.464], [4.742, 10.795, 18.038], [1.558, 1.297, 20.279], [6.633, 2.212, 19.573], [2.618, 8.218, 22.547], [1.613, 10.149, 22.295], [2.626, 10.729, 18.959], [0.17, 5.137, 18.043], [7.446, 6.902, 14.797], [2.35, 9.145, 17.624], [5.429, 9.06, 16.789], [0.269, 6.764, 14.259], [4.315, 1.577, 16.574], [5.092, 3.134, 17.29], [7.122, 4.36, 16.026], [3.32, 4.172, 18.061], [5.858, 1.754, 15.155], [8.672, 4.901, 18.171], [3.209, 2.51, 15.386], [3.534, 4.106, 12.774], [0.494, 0.704, 17.3], [5.966, 7.472, 14.071], [4.894, 3.773, 14.503], [4.133, 1.751, 13.12], [6.259, 9.843, 11.602], [3.677, 5.09, 15.771], [7.355, 10.249, 18.103], [1.451, 2.513, 12.826], [5.064, 0.413, 14.035], [7.85, 10.178, 10.884]]}, "run_times": ["melt and quench of 2 cells with the learned potential PET-MAD, 64 runs (166 atoms): 2,174 to 5,168 s each on 4 vCPUs (AMD EPYC, Intel Xeon).", "r²SCAN relaxation, 128 runs (166 atoms): 127 to 1,199 s each on 16 vCPUs (AMD EPYC, Intel Xeon).", "HSE06 single point, 3 runs (166 atoms): 508 to 997 s each on 16 vCPUs (AMD EPYC, Intel Xeon)."]}